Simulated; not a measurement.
{"formula": "TbB4", "space_group": "P4/mbm", "property": "relaxed structure and ground state", "method": {"name": "PBE+D3", "program": "our DFT code", "in_general": "The crystal is relaxed with density functional theory in our DFT code, a plane-wave PAW code, using PBE+D3, with spin. That is PBE, a GGA functional, with the D3(BJ) correction for dispersion forces. DFT starts from a learned potential's guess (PET-MAD or PET-OMat) where that lies near the starting structure, and from the starting structure too where the guess goes far. A few collinear magnetic orders are tried wherever a moment survives, and the relaxation keeps the starting symmetry unless such an order lowers it. All this is at 0 K, for perfectly ordered crystals, without zero-point energy, spin–orbit coupling or a Hubbard U.", "caveats": ["Holding 4f in the core can leave false steps in formation energy against La and Lu, which keep it in the valence. We haven't measured them in PBE+D3. A frozen 4f shell overstates the lanthanides' contraction. In our r²SCAN tests against measured cells, insulators' volumes were typically 2% too large with Pr or Nd and 1 to 2% too small with Dy to Tm, against 0.5% too large with Y, La or Lu.", "Our PAW files hold the 4f electrons of Tb in the core, as those of a trivalent ion, so its 4f moments and levels are left out unless a method treats that shell by name."]}, "notes": ["Tb is calculated as trivalent, with its 4f electrons held in the core, so their moment and levels are left out. Its PAW file is pslibrary's, regenerated by Quantum ESPRESSO 7.5's atomic code with an added f projector that was set by agreement with VASP.", "Holding 4f in the core can leave false steps in formation energy against La and Lu, which keep it in the valence. We haven't measured them in PBE+D3. A frozen 4f shell overstates the lanthanides' contraction. In our r²SCAN tests against measured cells, insulators' volumes were typically 2% too large with Pr or Nd and 1 to 2% too small with Dy to Tm, against 0.5% too large with Y, La or Lu."], "values": {"volume_Å3_per_atom": 9.97, "density_g_per_cm3": 6.73, "formation_energy_eV_per_atom": -0.638, "band_gap_eV": 0.0, "magnetic_order_without_4f_moments": "none"}, "structure": {"cell": {"a": 7.063, "c": 3.998}, "sites": [["Tb", "4g", 0.1824, 0.6824, 0], ["B", "4e", 0, 0, 0.2032], ["B", "4h", 0.4129, 0.9129, 0.5], ["B", "8j", 0.0389, 0.1762, 0.5]], "relaxed_in": "PBE+D3", "starting_structure": "a measured one from the Crystallography Open Database", "before_relaxation": {"space_group": "P4/mbm", "cell": {"a": 7.12, "c": 4.031}, "sites": [["Tb", "4g", 0.183, 0.683, 0], ["B", "4e", 0, 0, 0.207], ["B", "4h", 0.418, 0.918, 0.5], ["B", "8j", 0.044, 0.176, 0.5]]}}, "measured": ["Measured at an unlisted temperature: a = 7.120 Å and c = 4.031 Å (Elf et al., Solid State Communications, 1981; COD 1511519). The relaxed volume is 2.4% smaller. In the measured cell, the relaxed fractional coordinates put every atom within 0.06 Å of its measured place."], "notes_on_the_results": {"notes": ["Relaxed TbB₄: space group P4/mbm, 20 atoms in the primitive cell, 9.97 Å³ per atom, 6.73 g/cm³", "Neighbours: Tb has 18 B at 2.71 to 3.05 Å and 5 Tb (1 at 3.64 and 4 at 3.66 Å). B1 has 5 B (1 at 1.62 and 4 at 1.74 Å) and 4 Tb at 2.71 Å. B2 has 3 B (2 at 1.71 and 1 at 1.74 Å) and 6 Tb (4 at 2.84 and 2 at 3.05 Å). B3 has 5 B (1 at 1.71, 2 at 1.74 and 2 at 1.80 Å) and 4 Tb (2 at 2.73 and 2 at 2.81 Å).", "Formation energy: −0.638 eV per atom, from hcp Tb (space group P6_3/mmc) and α-rhombohedral B (space group R-3m).", "Magnetism: no moments survive from a start with parallel spins. Tb's 4f moment is left out, since its 4f electrons are held in the core.", "Band gap (PBE+D3): none, so it is a metal. Its electrons could fill whole bands, but these overlap the next by at least 0.91 eV. The density of states at the Fermi level, averaged over about 0.1 eV, is 0.09 per eV per atom."]}, "run_times": {"this_calculation": ["Our DFT code, PBE+D3 single point, 4 runs (20 atoms): from 7 s (160 k-points, light settings) to 26 s (48 k-points, spin-polarised) on 4 vCPUs (Intel Xeon), summing to 67 s.", "Our DFT code, PBE+D3 relaxation (20 atoms, 180 k-points, 7 steps): 15 s on 16 vCPUs (AMD EPYC).", "Our DFT code, PBE+D3 single point with band energies (20 atoms, 216 k-points, bands at 138 k-points): 28 s on 16 vCPUs (Intel Xeon).", "s-dftd3, D3 dispersion energies at several volumes (20 atoms): 1 s on 4 vCPUs (AMD EPYC).", "Together these used 16 vCPU-minutes."]}}